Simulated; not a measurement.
{"formula": "PbZrO3", "space_group": "I4/mcm", "property": "electric field gradients and quadrupole couplings", "method": {"name": "r²SCAN", "program": "dft", "known_error": "In our tests on 74 crystals, 83 quadrupole couplings of various elements lay typically 10% from the measured ones, and within 25% four times in five, though small ones can be far off."}, "notes": ["The gradients are for atoms at rest. Vzz is the tensor's principal value of largest size. A coupling is the size of eQVzz/h, for the isotope's tabulated quadrupole moment Q (Stone, IAEA, INDC(NDS)-0833, 2021). A site's number counts its element's sites in the structure's order.", "Spin–orbit coupling is left out, which can move the gradients at and beside Pb. In our tests it moved some heavy elements' by next to nothing, and Bi's in Bi₂Se₃ by over half.", "We haven't compared a gradient at Pb with measurement, so the known error doesn't cover it.", "The remaining notes are on the crystal's structure and ground state.", "The gap in r²SCAN is typically 20 to 30% too narrow, by our tests.", "With spin–orbit coupling a gap in r²SCAN is usually too narrow, so it needn't be nearer the real one than the gap without."], "caution": "Some of these results are doubtful; see the notes after them.", "structure": {"cell": {"a": 5.807, "c": 8.388}, "sites": [["Pb", "4b", 0, 0.5, 0.25], ["Zr", "4c", 0, 0, 0], ["O", "4a", 0, 0, 0.25], ["O", "8h", 0.1956, 0.6956, 0]], "relaxed_in": "r²SCAN", "starting_structure": "a calculated one from the Open Quantum Materials Database"}, "values": {"sites": {"Pb": {"Vzz_1e21_V_per_m2": -15.3, "asymmetry": 0.0}, "Zr": {"Vzz_1e21_V_per_m2": -0.142, "asymmetry": 0.0, "isotope": "91Zr", "quadrupole_coupling_size_MHz": 0.605, "highest_NQR_line_MHz": 0.181}, "O1": {"Vzz_1e21_V_per_m2": -2.68, "asymmetry": 0.0, "Vzz_axis": "along c (towards a neighbouring Zr)", "isotope": "17O", "quadrupole_coupling_size_MHz": 1.66, "highest_NQR_line_MHz": 0.497}, "O2": {"Vzz_1e21_V_per_m2": 1.88, "asymmetry": 0.98, "isotope": "17O", "quadrupole_coupling_size_MHz": 1.16, "highest_NQR_line_MHz": 0.309}}}, "ground_state": {"method": "r²SCAN", "program": "dft", "energy_above_hull_meV_per_atom": 56, "magnetic_order": "none"}, "notes_on_the_results": {"notes": ["By Löwdin's projections, O1's p orbital along the axis of Vzz holds 1.68 electrons, and the two across it 1.66 each on average; O2's p orbital along the axis of Vzz holds 1.65 electrons, and the two across it 1.68 each on average. These counts move charge from anions to cations, so they compare only between sites with like neighbours, and to about 0.03 electron. In our tests an imbalance of under 0.2 electron followed the gradient poorly.", "Where the asymmetry is near 1, Vzz's sign and axis say little.", "The remaining notes are on the crystal's structure and ground state.", "Another structure of this formula, a measured one (COD 2003071) in space group Pbam, lies 22 meV per atom below the crystal."]}, "run_times": {"this_property": ["r²SCAN single point with electric field gradients (10 atoms, 7×7×7 k-mesh): 6 s on 4 vCPUs (AMD EPYC).", "r²SCAN single point (10 atoms, 7×7×7 k-mesh): 7 s on 4 vCPUs (AMD EPYC).", "Together these used 52 vCPU-seconds."]}}